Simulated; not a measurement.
{"material": "Fm-3m PaN(111) on Im-3m Fe(111)", "family": "joints between two conductors", "design": {"substrate": "Fe", "film": "PaN", "fit": 1}, "method": "One abrupt interface between two stoichiometric slabs in vacuum, at 0 K, with the film strained to the substrate. Indices are on the axes of each space group's standard setting. Each crystal was relaxed beforehand in r²SCAN+rVV10 in VASP. The learned potential PET-MAD ranked its faces and endings, and with D3 chose the arrangement, and but for magnetic metals and some other magnets set the film's thinning and inner displacements and each slab's far face, which DFT holds as they are. r²SCAN+rVV10 in our DFT code (PAW, 480 eV, dipole correction) relaxed up to 6 Å on each side of the interface, and the same atoms of each slab alone, for up to three pairs of endings. The values are those of the pair with the highest work of separation less the cost of its two cuts, which is the potential's less what the bare slabs gain in DFT.", "check_against_measurements": {"summary": "The works were compared with published values for 30 pairs. The 6 pairs of solid elements, whose values rest on estimated surface energies, were 0.27 J/m² off (root mean square), but the 24 of a metal on a carbide, nitride or boride, mostly measured as liquid drops and then raised by 28% (the median by which the solid metals' calculated surface energies exceed their liquids' measured surface tensions), were 1.3 J/m² too high on average, and their differences hardly beat predicting none (1.15 against 1.26 J/m²). The work functions of 41 faces, nearly all of elements, were 0.31 eV off, and 0.11 eV too low on average. Works between other compounds, and the distance, are unchecked. About a fifth of the library was added after this comparison: most of its magnets, ordered alloys and semimetals, every crystal of over 24 atoms, and those with Pr, Nd or a noble gas.", "properties": {"work of separation": {"bar": "missed, with an error in a change of 1.18 J/m², against a bar of 0.45 and 1.44 for predicting no change", "least_change_taken_as_resolved": "1.45 J/m²"}, "contact potential": {"bar": "missed, with an error in a change of 0.41 eV, against a bar of 0.30 and 0.82 for predicting no change", "least_change_taken_as_resolved": "0.45 eV"}}}, "warnings": ["Nothing tests how far the two crystals would react in time, or whether this interface could be grown. Other faces, endings or oxygen contents can give very different values."], "substrate": {"formula": "Fe", "space_group": "Im-3m", "lattice_lengths_A": [2.855, 2.855, 2.855], "face": "(111)", "cells_in_the_ending": 1, "outer_planes_before_relaxing": "Fe, Fe at 0.8 Å, Fe at 1.6 Å, Fe at 2.5 Å", "bare_work_function_eV": 3.84}, "film": {"formula": "PaN", "space_group": "Fm-3m", "lattice_lengths_A": [4.935, 4.935, 4.935], "face": "(111)", "cells_in_the_ending": 1, "outer_planes_before_relaxing": "Pa, N at 1.4 Å, Pa at 2.8 Å", "on_the_relaxed_bare_face": "each element's outermost atom lies at a depth of 0.0 Å for Pa and 1.3 Å for N", "note": "The lattice lengths are the unstrained crystal's, and the bare levels the strained film's.", "bare_work_function_eV": 3.26}, "fit": "4 cells of PaN(111) on 3 of Fe(111), with [1-10] along [1-21], in 42.4 Å² and 82 atoms; the film is strained by +0.2% and +0.2% in the plane and −0.4% along its normal", "values": {"work_of_separation_J_per_m2": 4.5, "shortest_distance_across_A": 2.09, "contact_potential_eV": -0.57}, "standard_errors": {}, "definitions": {"work_of_separation_J_per_m2": "The energy to part the interface into two relaxed slabs, with the film still strained.", "shortest_distance_across_A": "The shortest distance between an atom of the substrate and one of the film.", "contact_potential_eV": "The film's work function less the substrate's, on the bare faces that join."}, "search": ["the learned potential PET-MAD, with D3's dispersion, relaxed 32 placings of 2 pairs of endings, and has a work of separation of 5.15 J/m² for this one", "PaN ends, before relaxing and in one cell of its face, in Pa, N at 1.4 Å, Pa at 2.8 Å", "the potential has no spin, and was given Cr in place of Fe", "in the search, ferromagnetic Fe kept its bulk's structure throughout"], "other_endings": [], "bonding": "shortest distance across 2.09 Å (Pa–Fe, the film's atom first); contacts within 1.17 times their covalent radii and 0.7 Å of both atoms' shortest: Pa–Fe 9.4 per nm² at 2.09–2.62 Å", "structure": {"cell_A": [[0.0, 6.993, 0.0], [-6.056, -3.497, 0.0], [0.0, 0.0, 38.4]], "symbols": "Fe Fe Fe Fe Fe Fe Fe Fe Fe Fe Fe Fe Fe Fe Fe Fe Fe Fe Fe Fe Fe Fe Fe Fe Fe Fe Fe Fe Fe Fe Fe Fe Fe Fe Fe Fe Fe Fe Fe Fe Fe Fe N Pa N Pa N Pa N Pa N Pa N Pa N Pa N Pa N Pa N Pa N Pa N Pa N Pa N Pa N Pa N Pa N Pa N Pa N Pa N Pa", "substrate_atoms": 42, "positions_from_the_learned_potential_A": [[-4.04, 2.33, 6.74], [-4.04, 0.0, 7.56], [-2.02, 1.17, 8.38], [-4.04, 2.33, 9.21], [-4.04, -0.0, 10.03], [-2.02, 1.17, 10.86], [-4.04, 2.33, 11.68], [-4.04, -0.0, 12.5], [-2.02, 1.17, 13.33], [-4.04, 2.33, 14.15], [-4.04, -0.0, 14.98], [-2.02, 1.17, 15.8], [-4.04, 2.33, 16.63], [-4.04, -0.0, 17.45], [-0.0, 2.33, 6.74], [-0.0, 0.0, 7.56], [-4.04, 4.66, 8.38], [-0.0, 2.33, 9.21], [0.0, 0.0, 10.03], [-4.04, 4.66, 10.86], [-0.0, 2.33, 11.68], [-0.0, 0.0, 12.5], [-4.04, 4.66, 13.33], [-6.06, -1.17, 14.15], [-0.0, 0.0, 14.98], [-4.04, 4.66, 15.8], [-0.0, 2.33, 16.63], [0.0, 0.0, 17.45], [-2.02, -1.17, 6.74], [-2.02, 3.5, 7.56], [-6.06, 1.17, 8.38], [-2.02, 5.83, 9.21], [-2.02, 3.5, 10.03], [-6.06, 1.17, 10.86], [-2.02, 5.83, 11.68], [-2.02, 3.5, 12.5], [-0.0, 4.66, 13.33], [-2.02, 5.83, 14.15], [-2.02, 3.5, 14.98], [0.0, 4.66, 15.8], [-2.02, 5.83, 16.63], [-2.02, 3.5, 17.45], [-2.02, 2.34, 31.66], [-1.01, 4.08, 30.8], [-0.0, 2.34, 29.16], [-2.01, 2.33, 27.83], [-1.01, 4.08, 26.38], [-0.0, 2.34, 24.97], [-2.03, 2.33, 23.56], [-1.03, 4.06, 22.1], [-6.05, -1.16, 20.76], [-2.04, 2.13, 19.12], [-2.02, -1.16, 31.66], [-1.01, 0.59, 30.8], [-0.0, 5.84, 29.16], [-2.01, 5.83, 27.83], [-1.01, 0.59, 26.38], [-0.0, 5.83, 24.97], [-2.02, -1.16, 23.57], [-0.97, 0.58, 22.11], [-5.99, 2.32, 20.76], [-2.02, -1.16, 19.45], [-5.05, 0.59, 31.66], [-4.04, 2.34, 30.8], [-3.03, 0.59, 29.16], [-5.04, 0.58, 27.83], [-4.04, 2.34, 26.38], [-3.03, 0.59, 24.97], [-5.06, 0.6, 23.56], [-4.03, 2.34, 22.09], [-3.03, 0.66, 20.77], [-5.21, 0.72, 19.11], [-5.05, -2.91, 31.66], [-4.04, -1.16, 30.8], [-3.03, 4.09, 29.16], [-5.04, 4.08, 27.83], [-4.04, -1.16, 26.38], [-3.03, 4.08, 24.97], [-5.04, -2.9, 23.56], [-4.05, -1.12, 22.1], [-3.08, 4.04, 20.77], [-4.85, 4.17, 19.12]], "relaxed_positions_A": [[-4.04, 2.33, 6.74], [-4.04, 0.0, 7.56], [-2.02, 1.17, 8.38], [-4.04, 2.33, 9.21], [-4.04, 0.0, 10.03], [-2.02, 1.17, 10.86], [-4.04, 2.33, 11.68], [-4.04, 0.0, 12.5], [-2.02, 1.16, 13.33], [-4.04, 2.33, 14.16], [-4.06, 0.01, 14.97], [-2.02, 1.16, 15.86], [-4.04, 2.33, 16.62], [-4.02, -0.04, 17.37], [0.0, 2.33, 6.74], [0.0, 0.0, 7.56], [-4.04, 4.66, 8.38], [0.0, 2.33, 9.21], [0.0, 0.0, 10.03], [-4.04, 4.66, 10.86], [0.0, 2.33, 11.68], [-0.0, 0.0, 12.5], [-4.04, 4.66, 13.33], [-6.06, -1.16, 14.16], [0.02, 0.01, 14.97], [-4.03, 4.67, 15.86], [-0.0, 2.33, 16.6], [-0.05, 0.01, 17.37], [-2.02, -1.17, 6.74], [-2.02, 3.5, 7.56], [-6.06, 1.17, 8.38], [-2.02, 5.83, 9.21], [-2.02, 3.5, 10.03], [-6.06, 1.17, 10.86], [-2.02, 5.83, 11.68], [-2.02, 3.5, 12.5], [-0.0, 4.67, 13.33], [-2.02, 5.83, 14.18], [-2.02, 3.48, 14.97], [-0.01, 4.67, 15.86], [-2.02, 5.83, 16.63], [-1.99, 3.54, 17.37], [-2.02, 2.34, 31.49], [-1.01, 4.08, 30.62], [-0.0, 2.34, 28.98], [-2.01, 2.33, 27.65], [-1.01, 4.08, 26.21], [-0.0, 2.34, 24.79], [-2.02, 2.33, 23.37], [-1.02, 4.07, 21.94], [-6.06, -1.16, 20.53], [-2.03, 2.24, 19.01], [-2.02, -1.16, 31.49], [-1.01, 0.59, 30.62], [-0.0, 5.84, 28.98], [-2.01, 5.83, 27.65], [-1.01, 0.59, 26.21], [-0.0, 5.83, 24.79], [-2.02, -1.16, 23.38], [-0.99, 0.59, 21.94], [-5.99, 2.31, 20.54], [-2.02, -1.16, 19.25], [-5.05, 0.59, 31.49], [-4.04, 2.34, 30.62], [-3.03, 0.59, 28.98], [-5.04, 0.58, 27.65], [-4.04, 2.34, 26.21], [-3.03, 0.59, 24.79], [-5.05, 0.59, 23.37], [-4.04, 2.34, 21.94], [-3.04, 0.66, 20.54], [-5.13, 0.64, 19.01], [-5.05, -2.91, 31.49], [-4.04, -1.16, 30.62], [-3.03, 4.09, 28.98], [-5.04, 4.08, 27.65], [-4.04, -1.16, 26.21], [-3.03, 4.08, 24.79], [-5.04, -2.9, 23.37], [-4.05, -1.15, 21.94], [-3.09, 4.03, 20.54], [-4.96, 4.12, 19.01]], "largest_force_eV_per_A": 0.054}, "run_times": ["structure search with the learned potential PET-MAD and D3 (82 atoms): 121 s on 16 vCPUs (AMD EPYC).", "r²SCAN+rVV10 relaxation of a slab in our DFT code, 4 runs (40 to 82 atoms): 318 to 4,194 s each on 16 vCPUs (AMD EPYC).", "r²SCAN+rVV10 single point of a slab in our DFT code, 2 runs (40 to 82 atoms): 154 to 6,589 s each on 16 vCPUs (AMD EPYC).", "r²SCAN+rVV10 relaxation of a slab in our DFT code (42 atoms): 425 s on 16 vCPUs (AMD EPYC).", "r²SCAN+rVV10 single point of a slab in our DFT code (42 atoms): 482 s on 16 vCPUs (AMD EPYC)."]}